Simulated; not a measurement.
{"formula": "Pb3Bi2S6", "space_group": "Cmcm", "property": "relaxed structure and ground state", "method": {"name": "BEEF-vdW", "program": "VASP 6.6.1", "in_general": "The crystal is relaxed with density functional theory in VASP, a plane-wave PAW code, using BEEF-vdW, a nonlocal van der Waals functional that was trained on molecules, solids and surfaces, with spin. DFT starts from a learned potential's guess (PET-MAD or PET-OMat) where that lies near the starting structure, and from the starting structure too where the guess goes far. A few collinear magnetic orders are tried wherever a moment survives, and the relaxation keeps the starting symmetry unless such an order lowers it. All this is at 0 K, for perfectly ordered crystals, without zero-point energy, spin–orbit coupling or a Hubbard U. VASP gives the energies, forces and stresses, and our own optimiser moves the atoms and the cell, with the stress corrected for the finite cutoff.", "caveats": ["Spin–orbit coupling, which is left out, may narrow or close this gap. In our tests on 266 insulators with bismuth, pooled over methods from PBE and r²SCAN to hybrids and G₀W₀, it took 0.45 eV off the gap in the median, and up to 1.7.", "The real crystal has Pb and Bi mixed almost equally on two sites. This is an ordered model of it, with Bi on the one that it seems to prefer."]}, "structure": {"cell": {"a": 4.161, "b": 13.743, "c": 21.04}, "sites": [["Pb", "4c", 0, 0.1829, 0.25], ["Bi", "8f", 0, 0.0858, 0.6335], ["Pb", "8f", 0, 0.3593, 0.5474], ["S", "4a", 0, 0, 0], ["S", "4c", 0, 0.8268, 0.25], ["S", "8f", 0, 0.2747, 0.1028], ["S", "8f", 0, 0.4543, 0.6642]], "relaxed_in": "BEEF-vdW", "starting_structure": "a guess, made by exchanging Pb and Bi on two sites of an entry of the Crystallography Open Database", "before_relaxation": {"space_group": "Cmcm", "cell": {"a": 4.09, "b": 13.58, "c": 20.51}, "sites": [["Pb", "4c", 0, 0.1632, 0.25], ["Bi", "8f", 0, 0.082, 0.6428], ["Pb", "8f", 0, 0.3622, 0.5441], ["S", "4a", 0, 0, 0], ["S", "4c", 0, 0.81, 0.25], ["S", "8f", 0, 0.275, 0.087], ["S", "8f", 0, 0.457, 0.673]]}}, "values": {"volume_Å3_per_atom": 27.35, "density_g_per_cm3": 6.8, "formation_energy_eV_per_atom": -0.488, "band_gap_eV": 0.89, "least_direct_gap_eV": 0.89, "magnetic_order": "none"}, "notes_on_the_results": {"notes": ["Relaxed Pb₃Bi₂S₆: space group Cmcm, 22 atoms in the primitive cell, 27.35 Å³ per atom, 6.80 g/cm³", "Neighbours: Pb1 has 8 S (2 at 2.87 and 6 at 3.34 Å, the nearest two 93° apart). Bi has 6 S at 2.73 to 3.05 Å [BiS₆ octahedron, uneven bonds, angles 85 to 95°]. Pb2 has 6 S (1 at 2.78, 4 at 3.01 and 1 at 3.37 Å). S1 has 4 Pb at 3.01 Å and 2 Bi at 3.05 Å. S2 has 2 Bi at 2.73 Å and 2 Pb at 2.87 Å. S3 has 2 Bi at 2.90 Å and 4 Pb (2 at 3.01, 1 at 3.34 and 1 at 3.37 Å). S4 has 3 Pb (1 at 2.78 and 2 at 3.34 Å) and 2 Bi at 2.83 Å.", "DFT ends in this structure both from the starting structure and from a learned potential's guess.", "Formation energy: −0.488 eV per atom, from fcc Pb (space group Fm-3m), rhombohedral Bi (space group R-3m) and orthorhombic S₈ (space group Fddd).", "Magnetism: no moments survive from a start with parallel spins.", "Band gap (BEEF-vdW): 0.89 eV, direct, at the zone-boundary point k = (0, 1, 0). Spin–orbit coupling, which is left out, may narrow or close this gap. In our tests on 266 insulators with bismuth, pooled over methods from PBE and r²SCAN to hybrids and G₀W₀, it took 0.45 eV off the gap in the median, and up to 1.7. Here k is in the reciprocal axes of the conventional cell."]}, "run_times": {"this_calculation": ["The learned potential PET-MAD, first guess at the structure, which DFT may not use (22 atoms): 9 s on 4 vCPUs (Intel Xeon).", "VASP, BEEF-vdW single point, 2 runs (22 atoms, 12 k-points, spin-polarised, light settings): 2.0 to 2.3 min each on 32 vCPUs (AMD EPYC).", "The learned potential PET-OMat, finite-difference Hessian to precondition DFT's relaxation, 5 runs (22 atoms): 12 to 17 s each on 4 vCPUs (AMD EPYC), summing to 69 s.", "VASP, BEEF-vdW relaxation, 5 runs (22 atoms): from 4.6 min (12 k-points, 4 steps) to 33 min (40 k-points, 3 steps) on 32 vCPUs, summing to 74 min.", "VASP, BEEF-vdW single point with band energies (22 atoms, 40 k-points, bands at 75 k-points): 9.9 min on 32 vCPUs (AMD EPYC).", "Together these used 47 vCPU-hours."]}}